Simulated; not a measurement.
{"formula": "Mn3Pt12In", "space_group": "P4/mmm", "property": "magnetic ground state among collinear orders", "method": {"name": "r²SCAN", "program": "dft", "known_error": "On metals of V to Ni other than oxides and halides in our tests, it told rightly whether a magnet has a net moment or is an antiferromagnet in 82 of 96, made strong magnets' net moments 14% too large on average, and gave moments to 13 of 22 that have no magnetic order. Its competing phases and elements may have used any of our builds. Put on one zero, their energies agreed within 0.13 meV per atom in nine of ten, but about one magnetic run in fifty ended in another state."}, "notes": ["The moments are spins alone, and a site's is that within a sphere whose radius is about 0.4 of its atom's shortest bond.", "A label such as Mn1 counts that element's sites, in the structure's order.", "The values with spin–orbit coupling rest on a further run, with no atom moved and the spins started along c. All the others leave it out.", "The polarisation is averaged over about 0.1 eV.", "Moments that are too large can reverse the polarisation's sign, as they do in iron.", "In our tests r²SCAN made most magnetic metals' net moments too large, a few by over half. A weak moment can be several times too large, and even a large one may not be real."], "caution": "Some of these results are doubtful; see the notes after them.", "structure": {"cell": {"a": 3.936, "c": 15.751}, "sites": [["Mn", "1a", 0, 0, 0], ["Mn", "2g", 0, 0, 0.2467], ["Pt", "1c", 0.5, 0.5, 0], ["Pt", "1d", 0.5, 0.5, 0.5], ["Pt", "2h", 0.5, 0.5, 0.2463], ["Pt", "4i", 0, 0.5, 0.1231], ["Pt", "4i", 0, 0.5, 0.3687], ["In", "1b", 0, 0, 0.5]], "relaxed_in": "r²SCAN", "starting_structure": "a calculated one from the Alexandria database"}, "values": {"magnetic_order": "ferromagnetic", "kind_of_order_is_decided_in_this_method": true, "net_moment_μB_per_formula_unit": 13.86, "magnetisation_T": 0.66, "site_moments_μB": {"Mn1": 4.06, "Mn2": 4.06, "Pt1": 0.23, "Pt2": 0.03, "Pt3": 0.18, "Pt4": 0.22, "Pt5": 0.11}, "spin_polarisation_at_fermi_level_percent": 20, "with_spin_orbit": {"sizes_of_spin_moments_μB": {"Mn": 4.05, "Pt": {"from": 0.01, "to": 0.19}}, "net_spin_moment_μB_per_formula_unit": 13.39}, "without_it_on_the_same_k_points": {"sizes_of_spin_moments_μB": {"Mn": 4.07, "Pt": {"from": 0.01, "to": 0.2}}, "net_spin_moment_μB_per_formula_unit": 13.51}, "list_of_orders": [{"order": "parallel spins", "energy_meV_per_magnetic_atom": 0}, {"order": "spins opposed in none of the Mn1–Mn2 pairs at 3.88 Å, none of the Mn1–Mn1 pairs at 3.94 Å and all of the Mn2–Mn2 pairs at 7.98 Å", "energy_meV_per_magnetic_atom": 14.5}, {"order": "spins opposed in none of the Mn1–Mn2 pairs at 3.88 Å, 1/4 of the Mn1–Mn1 pairs at 3.94 Å and none of the Mn2–Mn2 pairs at 7.98 Å", "energy_meV_per_magnetic_atom": 41}, {"order": "spins opposed in all of the Mn1–Mn2 pairs at 3.88 Å, none of the Mn1–Mn1 pairs at 3.94 Å and none of the Mn2–Mn2 pairs at 7.98 Å", "energy_meV_per_magnetic_atom": 41}]}, "ground_state": {"method": "r²SCAN", "program": "dft", "energy_above_hull_meV_per_atom": 3}, "notes_on_the_results": {"notes": ["By their coarse meshes of k-points, the list's energies can be several meV off.", "This is the lowest state found from 14 collinear starts. The list's distances and energies, per Mn, are from rougher runs with fewer k-points, on the structure relaxed from parallel spins. With the full k-points, and relaxed only where that promised a gain, the best other state lies 9.2 meV per Mn higher. The list leaves out further states, from +45 up."]}}